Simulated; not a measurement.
{"formula": "CuMn2V3(PO4)6", "space_group": "P1", "property": "altermagnetism and spin splitting", "method": {"name": "r²SCAN+U (U = 1.7 eV on Mn and 1 eV on V)", "program": "dft", "known_error": "Its classing of a given order agreed with a second analysis for all 137 antiferromagnets in our tests, so it is as sure as the calculated order and structure."}, "notes": ["These values belong to the calculated collinear order, which may well not be the real one, and another order would have others.", "The remaining notes are on the crystal's structure and ground state.", "r²SCAN binds monovalent Cu in oxides too weakly against divalent Cu and the metal, by about 0.1 eV for each Cu atom in our test against measurement. So it makes Cu₂O unstable against CuO and Cu, though the real one is stable.", "r²SCAN+U can choose the wrong magnetic order, or give one to a crystal that really has none.", "With a U, an order of the d orbitals can distort a crystal far more than it really does."], "caution": "The crystal's structure or ground state is in some doubt; see the notes after the results.", "structure": {"cell": {"a": 8.428, "b": 8.435, "c": 8.491, "alpha": 90.81, "beta": 119.24, "gamma": 119.08}, "sites": [["Cu", "1a", 0, 0, 0], ["Mn", "1a", 0.289, 0.8671, 0.1457], ["Mn", "1a", 0.2895, 0.3618, 0.6496], ["V", "1a", 0.0027, 0.5053, 0.5082], ["V", "1a", 0.5822, 0.7205, 0.2928], ["V", "1a", 0.5859, 0.2158, 0.7967], ["P", "1a", 0.0839, 0.9062, 0.6897], ["P", "1a", 0.0948, 0.4042, 0.9081], ["P", "1a", 0.4992, 0.8127, 0.6058], ["P", "1a", 0.5119, 0.3246, 0.4086], ["P", "1a", 0.7932, 0.607, 0.1103], ["P", "1a", 0.7976, 0.1098, 0.1918], ["O", "1a", 0.1026, 0.9079, 0.8778], ["O", "1a", 0.1138, 0.7512, 0.6429], ["O", "1a", 0.1264, 0.2491, 0.9579], ["O", "1a", 0.1265, 0.4389, 0.7426], ["O", "1a", 0.2687, 0.1019, 0.7113], ["O", "1a", 0.2691, 0.6003, 0.0736], ["O", "1a", 0.2949, 0.6181, 0.5622], ["O", "1a", 0.3596, 0.1368, 0.2491], ["O", "1a", 0.4743, 0.3056, 0.5705], ["O", "1a", 0.4803, 0.8117, 0.4147], ["O", "1a", 0.4871, 0.9847, 0.6527], ["O", "1a", 0.4915, 0.4884, 0.3486], ["O", "1a", 0.6138, 0.9418, 0.2025], ["O", "1a", 0.617, 0.4432, 0.9148], ["O", "1a", 0.6641, 0.6698, 0.1423], ["O", "1a", 0.6707, 0.1686, 0.0297], ["O", "1a", 0.6952, 0.8245, 0.7617], ["O", "1a", 0.7489, 0.3822, 0.4952], ["O", "1a", 0.8655, 0.8699, 0.525], ["O", "1a", 0.8689, 0.3614, 0.8495], ["O", "1a", 0.8849, 0.528, 0.2667], ["O", "1a", 0.9335, 0.0613, 0.1654], ["O", "1a", 0.9569, 0.2703, 0.3892], ["O", "1a", 0.9829, 0.7674, 0.1108]], "relaxed_in": "r²SCAN+U (U = 1.7 eV on Mn and 1 eV on V)", "starting_structure": "a calculated one from the Materials Project"}, "values": {"is_altermagnet": false, "largest_spin_moment_within_a_sphere_μB": 4.32}, "ground_state": {"method": "r²SCAN+U", "program": "dft", "energy_above_hull_meV_per_atom": 31, "magnetic_order": "antiferromagnetic", "kind_of_order_is_decided_in_this_method": false}, "notes_on_the_results": {"notes": ["In the calculated order, spins are parallel out to 2.91 Å, and opposed in all of the Mn2–V1 pairs at 2.97 Å and in none of the Mn1–V2 pairs at 3.03 Å. An element's sites are numbered as they come in the structure. The real crystal's pattern can be another.", "It isn't an altermagnet, since a translation takes one spin's atoms to the other's, which makes the two spins' bands the same at every k-point. None of the orders that were searched is one.", "The remaining notes are on the crystal's structure and ground state.", "The crystal's relaxation began in space group R3 with 36 atoms in the primitive cell, and didn't keep that symmetry.", "The magnetic order is undecided, since the lowest states are too close to rank with confidence.", "The gap depends on the order: in r²SCAN+U and on the same k-points, another state, with a net moment of 12.0 μB per formula unit, has a gap that is 0.12 eV narrower.", "The crystal has moments on Cu, which has no U, and in our tests on such compounds the gap in r²SCAN+U was typically a third of HSE06's."]}}